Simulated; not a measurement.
{"formula": "MgCd2F6", "space_group": "P4_2/mnm", "property": "electric field gradients and quadrupole couplings", "method": {"name": "r²SCAN", "program": "dft", "known_error": "In our tests on 74 crystals, 83 quadrupole couplings of various elements lay typically 10% from the measured ones, and within 25% four times in five, though small ones can be far off."}, "notes": ["The gradients are for atoms at rest. Vzz is the tensor's principal value of largest size. A coupling is the size of eQVzz/h, for the isotope's tabulated quadrupole moment Q (Stone, IAEA, INDC(NDS)-0833, 2021). A site's number counts its element's sites in the structure's order.", "The remaining notes are on the crystal's structure and ground state.", "The gap of a halide in r²SCAN is typically 25 to 35% too narrow, by our tests."], "values": {"sites": {"Mg": {"Vzz_1e21_V_per_m2": 0.6, "asymmetry": 0.48, "Vzz_axis": "at right angles to c", "isotope": "25Mg", "quadrupole_coupling_size_MHz": 2.89, "highest_NQR_line_MHz": 0.833}, "Cd": {"Vzz_1e21_V_per_m2": 5.15, "asymmetry": 0.04}, "F1": {"Vzz_1e21_V_per_m2": -6.71, "asymmetry": 0.28}, "F2": {"Vzz_1e21_V_per_m2": -6.06, "asymmetry": 0.39}}}, "structure": {"cell": {"a": 4.955, "c": 10.026}, "sites": [["Mg", "2a", 0, 0, 0], ["Cd", "4e", 0, 0, 0.3342], ["F", "4f", 0.2851, 0.2851, 0], ["F", "8j", 0.314, 0.314, 0.3484]], "relaxed_in": "r²SCAN", "starting_structure": "a calculated one from the Alexandria database"}, "ground_state": {"method": "r²SCAN", "program": "dft", "energy_above_hull_meV_per_atom": 42, "magnetic_order": "none"}, "run_times": {"this_property": ["r²SCAN single point with electric field gradients (18 atoms, 192 k-points): 27 s on 4 vCPUs (Intel Xeon)."]}}